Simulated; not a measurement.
{"formula": "PdIrO4", "space_group": "I4_1md", "property": "a calculation that gave no result", "of": {"calculation": "the spins' linear response", "settings": {"transition": "Néel", "functional": "r2SCAN"}}, "method": {"name": "the spins' linear response, for the crystal as relaxed in r²SCAN", "program": "dft"}, "notes": ["The remaining notes are on the crystal's structure and ground state.", "Without a U, r²SCAN can turn an insulating oxide or halide with moments into a metal.", "r²SCAN can give a metal moments that are too large, or that the real one lacks, and can choose the wrong order."], "caution": "The crystal's structure or ground state is in some doubt; see the notes after the results.", "structure": {"cell": {"a": 6.399, "c": 6.299}, "sites": [["Pd", "4a", 0, 0, 0], ["Ir", "4a", 0, 0, 0.4983], ["O", "8b", 0, 0.1898, 0.2525], ["O", "8b", 0, 0.1982, 0.7433]], "relaxed_in": "r²SCAN", "starting_structure": "a calculated one from the Alexandria database"}, "ground_state": {"method": "r²SCAN", "program": "dft", "energy_above_hull_meV_per_atom": 16, "magnetic_order": "antiferromagnetic"}, "notes_on_the_results": {"notes": ["The calculation in r²SCAN gave no ordering temperature. The response couldn't be completed, as happens where a moment dies on the finer mesh or the state is unstable, so there are no values.", "The remaining notes are on the crystal's structure and ground state.", "The crystal lies 16 meV per atom above another structure of this formula, one from our own calculations in space group P2/m."]}, "run_times": {"this_calculation": ["r²SCAN single point (12 atoms, 5×5×5 k-mesh, spin-polarised, light settings): 15 s on 4 vCPUs (AMD EPYC).", "r²SCAN single point with exchange couplings, stopped by an error (12 atoms, 9×9×9 k-mesh, spin-polarised): 18 min on 16 vCPUs (AMD EPYC).", "Together these used 4.7 vCPU-hours."]}}